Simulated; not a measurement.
{"subject": "Diffusion of one Mg adatom on bare GaN(10-10)", "series": ["Adatoms on bare GaN(10-10), in which the adatom changes", "Mg adatoms on bare faces of compounds and semiconductors, in which the substrate changes"], "substrate": "The cell has Ga₄₈N₄₈ and one adatom, in 10.85 × 10.35 Å at 118°, and is 24.6 Å high. The slab was cut from the bulk crystal, with 4 bilayers and a bare, relaxed back. The lowest 2 are held. Its lattice constants are r²SCAN+rVV10's. The clean slab was relaxed in each semilocal method, also from one random shake, which found nothing lower by over 0.02 eV.", "method": {"r²SCAN+rVV10": "Plane-wave PAW in the DFT code, with a cutoff of 510 eV (the middle of a smooth one), 2 × 2 k-points centred on Γ, Gaussian smearing of 0.01 eV extrapolated to zero, and a dipole correction. Spin is collinear, with a free moment. Each site and saddle is converged to 0.03 eV/Å on DFT's own forces, and each saddle's DFT curvature along its path is negative or nearly zero, unless a doubt says otherwise. Forces had an SCF tolerance of 1e-6 eV an atom, which is looser than the default. Each energy had the default, and the program's search for lower electronic states.", "rev-vdW-DF2": "Converged in the same way in the same cell, with a cutoff of 510 eV. Its points began at r²SCAN+rVV10's, and it had no search of its own for other sites or paths.", "PBEsol": "Converged in the same way in the same cell, with a cutoff of 510 eV. Its points began at r²SCAN+rVV10's, and it had no search of its own for other sites or paths.", "HSE06+D3(BJ)": "Single points on r²SCAN+rVV10's structures, at 510 eV, with the search for lower electronic states. D3 has its published weights, under which its coefficients can jump along a path, so the barriers are HSE06's without it. Only each route's highest saddle was repeated.", "search": "The learned potential PET-MAD-S v1.6.0, corrected to this case's 40 r²SCAN+rVV10 points, proposed the structures. From 18 unlike places it found 2 sites and traced 4 paths between sites. Exchange with the surface's atoms isn't covered. Every energy here is DFT's, but which sites a saddle joins, and the stability of each point in other directions, rest on that corrected potential. Further rounds let routes stop at minima beneath the surface that lie above the lowest site, but DFT converged no lower route, so the sites and routes are the earlier rounds'.", "left_out": "The energies have no zero-point or thermal part, and no spin–orbit coupling. The cell is neutral, and the surface has no defects but those named."}, "known_errors": ["Against 87 measured barriers on flat faces, mostly of metals, r²SCAN+rVV10's median error is 26% (0.08 eV), more often too high than too low, which misses our mark of 20%. Between cases that share an adatom or a substrate and differ by over 0.1 eV, it has the right order in 169 of 186 pairs, with a mean error of 47% of the mean difference. The measurements have errors too, and those of different laboratories sometimes differ severalfold. Only 9 of them aren't on metals (Ge(001), Si(001), TiO2(110), graphene), and there the median error is 31% (0.09 eV), or 26% in PBEsol.", "Against 26 measured adsorption energies of metal atoms, nearly all on metals, r²SCAN+rVV10's median error is 26% (0.53 eV; always guessing the measured median gives 15%), and it binds too strongly in 21. That misses our mark of 10%.", "A harder search from other starts, begun on another potential, was made for 19 random cases of this sort (4 slower ones, on the less symmetric faces above all, had not ended, and may do worse). It changed 1 of 18 barriers by over 0.03 eV (+0.12 eV), and 3 more had a value in only one of the searches. Rearranged structures are only met by chance, and it met one over 0.1 eV below the usual search's lowest in 4 of those cases. In one its lowest site was 0.1 eV (3%) lower.", "Thicker or wider slabs of this sort weren't tried with an adatom."], "meanings": "An adsorption energy is from the clean slab and the free atom, and is negative where the atom binds. A barrier for hopping is the highest saddle on the lowest route that was found from the adatom's lowest site to a copy of it, less that site's energy. A structure counts as rearranged, and not as a site, if an atom of the slab has left its place, or if the adatom lies over 2 Å below where it would touch the slab from above (by covalent radii).", "doubts": ["Some of these results are doubtful; see the notes after them."], "energies_eV": {"barrier for hopping, in the easiest direction": {"r²SCAN+rVV10": 0.297, "rev-vdW-DF2": 0.233, "PBEsol": 0.234, "HSE06": 0.396}, "barrier for hopping, in any other direction": {"r²SCAN+rVV10": 1.223, "rev-vdW-DF2": 1.051, "PBEsol": 1.113, "HSE06": 1.094}, "adsorption energy": {"r²SCAN+rVV10": -1.844, "rev-vdW-DF2": -1.622, "PBEsol": -1.656, "HSE06+D3(BJ)": -1.762}, "adsorption energy in the rearranged structure": {"r²SCAN+rVV10": -2.795}}, "agreement_between_methods": ["The barrier for hopping spans 0.163 eV among these 4 methods, or 56% of their mean size.", "The adsorption energy spans 0.222 eV among these 4 methods, or 13% of their mean size.", "They agree on the sign of each energy that more than one of them gives."], "rates_per_second": {"about": "At 25, 100, 250 and 400 °C, for crossing one copy of that saddle from the site that its barrier counts from, by transition-state theory with no tunnelling or recrossing. The prefactors haven't been checked against measurements, and an error of 0.1 eV in a barrier changes a rate 49-fold at 25 °C and 5.6-fold at 400 °C.", "hopping, in the easiest direction": {"prefactor": "6.2e12, 7.8e12, 1.1e13, 1.4e13 (assumed to be kT/h, so these rates may be tenfold off or more)", "r²SCAN+rVV10": "5.9e7, 7.6e8, 1.5e10, 8.4e10", "rev-vdW-DF2": "7.2e8, 5.5e9, 6.2e10, 2.5e11", "PBEsol": "6.9e8, 5.4e9, 6.1e10, 2.5e11", "HSE06": "1.3e6, 3.5e7, 1.7e9, 1.5e10", "fastest_over_slowest": "5.7e2, 1.6e2, 37, 17"}, "hopping, in any other direction": {"prefactor": "6.2e12, 7.8e12, 1.1e13, 1.4e13 (assumed to be kT/h, so these rates may be tenfold off or more)", "r²SCAN+rVV10": "1.3e-8, 2.4e-4, 1.8e1, 9.8e3", "rev-vdW-DF2": "1.1e-5, 5.0e-2, 8.2e2, 1.9e5", "PBEsol": "9.5e-7, 7.2e-3, 2.1e2, 6.5e4", "HSE06": "2.0e-6, 1.3e-2, 3.2e2, 9.0e4", "fastest_over_slowest": "8.1e2, 2.1e2, 45, 19"}}, "routes_in_r²SCAN+rVV10": {"barrier for hopping, in the easiest direction": "The route runs along [1-210]. On the corrected potential the route has 1 move, of 3.2 Å, and advances by (2.8, 1.5) Å.", "barrier for hopping, in any other direction": "The route runs across [1-210]. On the corrected potential the route has 2 moves, of 2.1 and 4.0 Å, and advances by (2.5, -4.5) Å."}, "sites_and_saddles_in_r²SCAN+rVV10": {"lowest site": {"nearest_neighbours_A": "1 N at 2.02, 1 Ga at 2.62", "height_over_the_clean_slab's_outermost_atom_A": 1.68, "most_displaced_atom_of_the_slab": "Ga, by 0.44 Å", "adatom's_Bader_charge_e": 1.14, "adatom's_Hirshfeld_moment_muB": 0.0, "highest_filled_and_lowest_empty_level_at_the_sampled_k_points_from_the_vacuum_eV": {"r²SCAN+rVV10": [-4.46, -3.15], "HSE06+D3(BJ)": [-4.67, -2.74]}, "atoms_around_the_adatom_A": "Mg 0.00 0.00 0.00; N 0.57 -1.05 -1.62; Ga -1.03 1.90 -1.49; Ga 1.67 0.31 -2.54; Ga -1.17 -1.23 -2.54; N 0.70 1.98 -2.56; N -2.05 0.49 -2.56; Ga 1.44 -2.65 -1.95; N 3.33 0.48 -1.65; N -2.22 -2.53 -1.65"}, "saddle of the hop in the easiest direction": {"energy_over_the_lowest_site_eV": 0.297, "nearest_neighbours_A": "1 N at 2.21, 1 N at 2.22, 1 Ga at 2.52", "height_over_the_clean_slab's_outermost_atom_A": 1.38, "most_displaced_atom_of_the_slab": "Ga, by 0.30 Å", "adatom's_Bader_charge_e": 1.21, "adatom's_Hirshfeld_moment_muB": 0.0, "highest_filled_and_lowest_empty_level_at_the_sampled_k_points_from_the_vacuum_eV": {"r²SCAN+rVV10": [-4.25, -3.36], "HSE06+D3(BJ)": [-4.34, -3.04]}, "adatom's_rough_share_of_the_motion_along_the_path": 0.38, "atoms_around_the_adatom_A": "Mg 0.00 0.00 0.00; N 1.77 -0.17 -1.32; N -0.82 -1.57 -1.32; Ga 0.19 -0.36 -2.48; N -0.72 1.33 -2.36; Ga 0.24 2.73 -1.36; Ga -2.42 1.28 -1.36; Ga 2.73 -1.73 -1.64; Ga -0.04 -3.23 -1.64; Ga 2.95 1.18 -2.13; Ga -2.60 -1.84 -2.13; N 2.02 2.86 -2.21; N -3.50 -0.14 -2.21"}, "saddle of the hop in another direction": {"energy_over_the_lowest_site_eV": 1.223, "nearest_neighbours_A": "1 Ga at 2.78", "height_over_the_clean_slab's_outermost_atom_A": 2.66, "most_displaced_atom_of_the_slab": "Ga, by 0.14 Å", "adatom's_Bader_charge_e": 0.47, "adatom's_Hirshfeld_moment_muB": 0.0, "highest_filled_and_lowest_empty_level_at_the_sampled_k_points_from_the_vacuum_eV": {"r²SCAN+rVV10": [-4.65, -3.06], "HSE06+D3(BJ)": [-4.89, -2.66]}, "adatom's_rough_share_of_the_motion_along_the_path": 0.99, "atoms_around_the_adatom_A": "Mg 0.00 0.00 0.00; Ga -0.18 -0.04 -2.78; N -1.06 1.58 -2.66; N 1.58 0.04 -3.55; N -1.20 -1.47 -3.54; Ga 2.59 1.51 -2.92; N 1.42 -2.98 -2.66"}, "rearranged structure": {"energy_over_the_lowest_site_eV": -0.951, "nearest_neighbours_A": "2 N at 1.99, 1 N at 2.02", "height_over_the_clean_slab's_outermost_atom_A": -0.01, "most_displaced_atom_of_the_slab": "Ga, by 3.49 Å, with its neighbours 1 N at 1.88 Å", "adatom's_Bader_charge_e": 1.7, "adatom's_Hirshfeld_moment_muB": 0.0, "highest_filled_and_lowest_empty_level_at_the_sampled_k_points_from_the_vacuum_eV": {"r²SCAN+rVV10": [-5.44, -3.43]}, "atoms_around_the_adatom_A": "Mg 0.00 0.00 0.00; N 1.76 0.22 -0.90; N -1.14 -1.36 -0.90; N -0.96 1.77 0.13; Ga 0.18 3.02 -0.84; Ga -2.63 1.49 -0.84; Ga 2.65 -1.49 -0.81; Ga -0.20 -3.03 -0.81; N 1.50 -2.77 -0.01; Ga 1.39 0.75 -2.74; Ga -1.39 -0.76 -2.74; Ga 2.73 1.67 -0.27; Ga -2.89 -1.38 -0.27; Ga -1.46 2.69 1.70; N 0.45 2.47 -2.71; N -2.32 0.97 -2.71; N 0.30 -0.56 -3.64; N 1.84 3.23 0.03; N -3.72 0.21 0.03"}}, "clean_surface": {"band_edges_on_a_Γ_centred_2x2_mesh_from_the_vacuum_eV": {"r²SCAN+rVV10": [-5.87, -3.9], "HSE06+D3(BJ)": [-6.27, -3.46]}, "the_same_at_the_k_points_of_the_adatom's_runs,_which_can_miss_the_edges": {"r²SCAN+rVV10": [-5.87, -3.91], "HSE06+D3(BJ)": [-6.27, -3.46]}}, "free_atom": {"moment_muB": {"r²SCAN+rVV10": 0.0, "rev-vdW-DF2": 0.0, "PBEsol": 0.0, "HSE06+D3(BJ)": 0.0}}, "notes_on_the_results": {"doubts": ["r²SCAN+rVV10 converged on a lower minimum than the one given, which the search's last paths don't include, so it may have missed a lower site.", "The search met a structure in which the atom has gone beneath the surface, or displaced or reacted with its atoms, and which is 0.95 eV lower in r²SCAN+rVV10. So any barriers are those of a metastable adatom, and the barrier to that structure, which wasn't calculated, may be lower."]}, "run_times": ["r²SCAN+rVV10 relaxation of a clean slab (96 atoms): 100 s on 16 vCPUs (AMD EPYC).", "search for sites and paths on the learned potential PET-MAD-S v1.6.0 (97 atoms): 166 s on 8 vCPUs (Intel Xeon).", "r²SCAN+rVV10 single points that steer the search in the DFT code, 11 runs (97 atoms): 38 to 387 s each on 16 vCPUs (AMD EPYC, AMD EPYC 9755, Intel Xeon).", "search for sites and paths on the learned potential PET-MAD-S v1.6.0, corrected to the DFT points so far, 6 runs (97 atoms): 145 to 550 s each on 8 vCPUs (AMD EPYC, Intel Xeon).", "r²SCAN+rVV10 points that settle a minimum, and its search for lower states, in the DFT code, 2 runs (97 atoms): 337 to 724 s each on 16 vCPUs (Intel Xeon).", "r²SCAN+rVV10 points that settle a saddle, and its search for lower states, in the DFT code, 3 runs (97 atoms): 148 to 1,096 s each on 16 vCPUs (AMD EPYC, Intel Xeon).", "r²SCAN+rVV10 single point of a clean slab, with the search for lower states, in the DFT code (96 atoms): 75 s on 16 vCPUs (AMD EPYC).", "r²SCAN+rVV10 states of a free atom in the DFT code (1 atoms): 47 s on 8 vCPUs (AMD EPYC).", "r²SCAN+rVV10 single point of a clean slab, for its band edges, in the DFT code (96 atoms): 11 s on one H200.", "r²SCAN+rVV10 single points for the adatom's vibrations in the DFT code, 2 runs (97 atoms): 81 to 207 s each on 16 vCPUs (AMD EPYC, Intel Xeon).", "rev-vdW-DF2 relaxation of a clean slab, 2 runs (96 atoms): 28 to 140 s each on 16 vCPUs (AMD EPYC).", "rev-vdW-DF2 single point of a clean slab, with the search for lower states, in the DFT code (96 atoms): 91 s on 16 vCPUs (AMD EPYC).", "rev-vdW-DF2 states of a free atom in the DFT code (1 atoms): 17 s on 8 vCPUs (AMD EPYC).", "rev-vdW-DF2 points that settle a minimum, and its search for lower states, in the DFT code (97 atoms): 102 s on 16 vCPUs (AMD EPYC).", "rev-vdW-DF2 points that settle a saddle, and its search for lower states, in the DFT code, 2 runs (97 atoms): 125 to 393 s each on 16 vCPUs (AMD EPYC, Intel Xeon).", "PBEsol relaxation of a clean slab, 2 runs (96 atoms): 22 to 100 s each on 16 vCPUs (AMD EPYC).", "PBEsol single point of a clean slab, with the search for lower states, in the DFT code (96 atoms): 62 s on 16 vCPUs (AMD EPYC).", "PBEsol states of a free atom in the DFT code (1 atoms): 8 s on 8 vCPUs (AMD EPYC).", "PBEsol points that settle a minimum, and its search for lower states, in the DFT code (97 atoms): 85 s on 16 vCPUs (AMD EPYC).", "PBEsol points that settle a saddle, and its search for lower states, in the DFT code, 2 runs (97 atoms): 138 to 499 s each on 16 vCPUs (AMD EPYC, Intel Xeon).", "HSE06+D3(BJ) single point of a clean slab, with the search for lower states, in the DFT code (96 atoms): 38 s on one H200.", "HSE06+D3(BJ) states of a free atom in the DFT code (1 atoms): 50 s on 8 vCPUs (AMD EPYC 9755).", "HSE06+D3(BJ) single point of a clean slab, for its band edges, in the DFT code (96 atoms): 11 s on one H200.", "HSE06+D3(BJ) single points, with the search for lower states, in the DFT code (97 atoms): 111 s on one H100."]}